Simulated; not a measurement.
{"formula": "KAl2(PO4)2(OH)·4H2O", "space_group": "Pba2", "property": "refractive index and optical absorption", "method": {"name": "r²SCAN+rVV10 by independent particles, moved to HSE06's gap, without excitons, local fields, phonons or spin–orbit coupling", "program": "dft", "known_error": "In our tests on 54 crystals with direct gaps over 1.2 eV, it missed the refractive index measured below the gap by 3% on average, while Abbe numbers were about a quarter too high, and absorption near the edge was often only half the measured."}, "notes": ["Local fields would lower the index and the absorption most for light polarised perpendicular to its layers. In our tests on four layered semiconductors, that index less the one within the layers was 0.2 to 0.6 too high, so a large birefringence may be half the real one, and a small one many times too small or of the wrong sign.", "The onsets share the error of HSE06's gap. In our tests on 19 crystals other than halides to which it gave over 6 eV, HSE06 missed the measured gap, mostly an edge of absorption, by 0.65 eV on average, and was usually too narrow.", "The remaining notes are on the crystal's structure and ground state.", "The gap in r²SCAN+rVV10 is typically 20 to 30% too narrow, by our tests."], "structure": {"cell": {"a": 9.239, "b": 9.784, "c": 5.455}, "sites": [["K", "2a", 0, 0, -0.0121], ["Al", "4c", 0.143, 0.3916, 0.0412], ["H", "2b", 0, 0.5, 0.3631], ["H", "4c", 0.0153, 0.7354, 0.3512], ["H", "4c", 0.1501, 0.2217, 0.3891], ["H", "4c", 0.2091, 0.8759, 0.4342], ["H", "4c", 0.2381, 0.5325, 0.4114], ["P", "4c", 0.1466, 0.6744, 0.7867], ["O", "2b", 0, 0.5, 0.1868], ["O", "4c", 0.0195, 0.3294, 0.8025], ["O", "4c", 0.0753, 0.2425, 0.2644], ["O", "4c", 0.1854, 0.7045, 0.5169], ["O", "4c", 0.2141, 0.5361, 0.8564], ["O", "4c", 0.202, 0.7867, 0.9573], ["O", "4c", 0.2288, 0.9519, 0.3199]], "relaxed_in": "r²SCAN+rVV10", "starting_structure": "a calculated one from the Materials Project"}, "values": {"refractive_index_at_long_wavelengths": 1.55, "electronic_permittivity": 2.39, "refractive_index_at_589_nm": 1.56, "refractive_index_at_589_nm_by_polarisation": {"along a": 1.56, "along b": 1.56, "along c": 1.55}, "birefringence_at_long_wavelengths": 0.008, "birefringence_at_589_nm": 0.009, "abbe_number": 92, "onset_of_direct_absorption_at_1_per_μm_eV": 7.76, "onset_above_band_gap_eV": 0.84, "onset_of_direct_absorption_at_10_per_μm_eV": 8.81, "direct_absorption_at_589_nm_per_μm": 0, "efficiency_of_an_ideal_solar_cell_0.5_μm_thick_by_direct_absorption_percent": 0.0}, "measured": ["Measured: refractive index 1.538 (minyulite, at 589 nm, greatest principal value).", "Measured: refractive index 1.531 (minyulite, at 589 nm, least principal value).", "Measured: refractive index 1.534 (minyulite, at 589 nm, middle principal value)."], "ground_state": {"method": "r²SCAN+rVV10", "program": "dft", "energy_above_hull_meV_per_atom": 0, "magnetic_order": "none"}, "notes_on_the_results": {"notes": ["Every transition is moved up by 1.31 eV, which makes the least direct gap 6.92 eV, as in HSE06. That is also its band gap.", "The transition across r²SCAN+rVV10's least direct gap, at Γ, is weak: its Kane energy 2|p|²/m is 0.02 eV, as a mean over polarisations (0.00 along a, 0.05 along b and 0.00 along c). The first transition at that point whose mean Kane energy is 1 eV or more lies 1.34 eV higher.", "Direct absorption that is under 1 per μm, but can still matter in a thick piece, begins at the least direct gap of 6.92 eV.", "Some polarisation reaches 1 per μm at 7.63 eV, and at 8.23 eV all of them do, a spread of 0.60 eV. By axis, it is first reached at 7.73 eV along a, 7.63 eV along b and 8.23 eV along c.", "Up to 14 eV, the mean ε₂, smoothed, has a peak of 2.6 at 12.9 eV."]}, "run_times": {"this_property": ["HSE06 single point with band energies (54 atoms, 12 k-points, bands at 4 k-points): 52 s on 16 vCPUs (AMD EPYC).", "r²SCAN+rVV10 single point with independent-particle optics, 2 runs (54 atoms, 45 k-points): 31 s (1 k-point for the optics, 91 empty bands) and 4.7 min (132 empty bands) on 16 vCPUs (AMD EPYC).", "Together these used 97 vCPU-minutes."]}}